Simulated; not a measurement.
{"formula": "YSc2Rh3", "space_group": "P4/mmm", "property": "Bader charges", "method": {"name": "r²SCAN, with Bader's analysis of the density", "program": "our DFT code", "known_error": "In our tests on over 100 crystals, our DFT code's and VASP's mean charges of an element differed by 0.01 e in the median, and by about 0.3 e at most, in perchlorates, where our DFT code's match a calculation with all the electrons."}, "notes": ["A Bader charge is not an oxidation state: in a salt it's usually smaller, and in an alloy it also counts how the atoms share the space.", "Our own script averages the atoms' charges, and gives any maximum of the density on a bond between two like atoms of a non-metal or metalloid to those atoms.", "Electrons between the atoms, as in an electride, count as an atom's unless the density has a maximum there."], "structure": {"cell": {"a": 3.256, "c": 9.987}, "sites": [["Y", "1a", 0, 0, 0], ["Sc", "2g", 0, 0, 0.3395], ["Rh", "1d", 0.5, 0.5, 0.5], ["Rh", "2h", 0.5, 0.5, 0.1842]], "relaxed_in": "r²SCAN", "starting_structure": "a calculated one from the Alexandria database"}, "values": {"mean_charges_e": {"Y": 1.58, "Sc": 1.58, "Rh": -1.58}, "mean_basin_volumes_Å3": {"Y": 14.2, "Sc": 10.2, "Rh": 23.7}}, "ground_state": {"method": "r²SCAN", "program": "our DFT code", "energy_above_hull_meV_per_atom": 25, "magnetic_order": "none"}, "run_times": {"this_property": ["Our DFT code, r²SCAN single point with Bader charges (6 atoms, 864 k-points): 15 s on 4 vCPUs (AMD EPYC)."]}}